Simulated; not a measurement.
{"series": "MoF5* + SiCl3* → MoF4* + SiCl3F*, on the clean faces of conductors", "what_changes": "the face", "about": "These values are gathered from the members' own records, and the series may have further members that aren't given here. A pair of members is compared in the methods that have both. The methods disagree on it if two put it in opposite orders, each by more than any stated margin, and it's otherwise too close to tell if one is within that margin. Signs are counted likewise. A percentage is null where the mean size is within the margin. Agreement between methods doesn't show that they're right.", "quantities": [{"quantity": "the reaction's energy, in eV", "methods_and_checks": ["Plane-wave PAW DFT. rev-vdW-DF2 made the structures and vibrations, from starts that learned potentials proposed, and r²SCAN+rVV10, optB88-vdW and RPBE are single points on those structures. optB88-vdW is close kin to rev-vdW-DF2, so their agreement shows little, and RPBE has no dispersion, so it binds large fragments too weakly. A star marks what is adsorbed. Each fragment is alone in its cell on a clean face, where a film that grows is crowded and rough. Energies are electronic, with no zero-point energy unless they say so. Against 9 binding energies of H, O and small molecules on Ru, Rh and Ir, derived from measurements, the mean absolute error was 0.33 eV (29% of the mean size) in rev-vdW-DF2, 0.49 (43%) in r²SCAN+rVV10, 0.33 (29%) in optB88-vdW and 0.29 (25%) in RPBE. In rev-vdW-DF2, all of them were too strong. RPBE's error is mostly that of NH₃ and two alkanes, which it binds too weakly or not at all. In rev-vdW-DF2, 7 differences between them of over 0.2 eV (0.61 on average) were 25% off, and 100% had the right sign. So rev-vdW-DF2 missed our pass mark (0.2 eV and 25%, with differences under 50% off and 85% right in sign). Trends between faces are barely tested. No measured case had a halogen, a precursor or a large ligand, or was on Mo or a compound. In all 26 whole reactions that were checked against tabulated enthalpies (of metal halides, carbonyls and RuO₄), all four methods put the way from the gaseous precursor to the film too far uphill, by a mean 1.6 to 1.9 eV a molecule (47% to 57% of the mean size). Their spread doesn't show this error, and how it's shared among the steps is unknown."], "members": [{"member": "Mo₃Si(110)", "note": "SiCl3F* is taken as it lands from the gas, with no full bond from its Si to the slab. A form with one may be much lower, and may be the one in which it lands on another face. MoF4* is 0.25 eV higher in rev-vdW-DF2 in the lowest pose found with no bond past the usual limit.", "rev-vdW-DF2": 0.15, "r²SCAN+rVV10": 0.09, "optB88-vdW": 0.1, "RPBE": -0.34}, {"member": "Mo₅Si₃(110)", "note": "SiCl3F* is taken as it lands from the gas, with no full bond from its Si to the slab. A form with one may be much lower, and may be the one in which it lands on another face.", "rev-vdW-DF2": 0.53, "r²SCAN+rVV10": 0.54, "optB88-vdW": 0.46, "RPBE": -0.17}, {"member": "hexagonal MoSi₂(10-11)", "note": "SiCl3F* is taken as it lands from the gas, with no full bond from its Si to the slab. A form with one may be much lower, and may be the one in which it lands on another face. MoF5* moves an atom of the slab by 1.09 Å, so it doesn't simply lie on the face as that was cut. MoF4* moves an atom of the slab by 0.98 Å, so it doesn't simply lie on the face as that was cut.", "rev-vdW-DF2": -0.34, "r²SCAN+rVV10": -0.15, "optB88-vdW": -0.33, "RPBE": -0.61}, {"member": "tetragonal MoSi₂(110)", "rev-vdW-DF2": -0.99, "r²SCAN+rVV10": -1.06, "optB88-vdW": -1.02, "RPBE": -0.87}, {"member": "tetragonal MoSi₂(112)", "note": "SiCl3F* is taken as it lands from the gas, with no full bond from its Si to the slab. A form with one may be much lower, and may be the one in which it lands on another face.", "rev-vdW-DF2": 0.25, "r²SCAN+rVV10": 0.32, "optB88-vdW": 0.28, "RPBE": 0.08}], "agreement": {"margin": 0.05, "all methods but RPBE": {"on_each_member's_sign": {"agree": 5, "disagree": 0}, "on_each_pair's_order": {"agree": 10, "disagree": 0}}, "all methods": {"on_each_member's_sign": {"agree": 3, "disagree": 2}, "on_each_pair's_order": {"agree": 9, "disagree": 1}}, "r²SCAN+rVV10 against rev-vdW-DF2": {"on_each_member's_sign": {"agree": 5, "disagree": 0}, "on_each_pair's_order": {"agree": 10, "disagree": 0}, "mean_difference": 0.028, "mean_absolute_difference_as_percent_of_the_mean_size": 17.7, "mean_absolute_difference_in_changes_between_members_as_percent_of_their_mean_size": 17.9}, "optB88-vdW against rev-vdW-DF2": {"on_each_member's_sign": {"agree": 5, "disagree": 0}, "on_each_pair's_order": {"agree": 10, "disagree": 0}, "mean_difference": -0.022, "mean_absolute_difference_as_percent_of_the_mean_size": 8.4, "mean_absolute_difference_in_changes_between_members_as_percent_of_their_mean_size": 7.2}, "RPBE against rev-vdW-DF2": {"on_each_member's_sign": {"agree": 3, "disagree": 2}, "on_each_pair's_order": {"agree": 9, "disagree": 1}, "mean_difference": -0.302, "mean_absolute_difference_as_percent_of_the_mean_size": 77.4, "mean_absolute_difference_in_changes_between_members_as_percent_of_their_mean_size": 54.0}}}, {"quantity": "the barrier, as the rise from the reactants to the highest of them, the top and the products, in eV", "methods_and_checks": ["Plane-wave PAW DFT. rev-vdW-DF2 made the structures and vibrations, from starts that learned potentials proposed, and r²SCAN+rVV10, optB88-vdW and RPBE are single points on those structures. optB88-vdW is close kin to rev-vdW-DF2, so their agreement shows little, and RPBE has no dispersion, so it binds large fragments too weakly. A star marks what is adsorbed. Each fragment is alone in its cell on a clean face, where a film that grows is crowded and rough. Energies are electronic, with no zero-point energy unless they say so. Against 15 barriers of small molecules on Ru, Rh, Ir and NiAl, derived from measurements (three are those of functionals that match molecular beams, one of them RPBE), the mean absolute error was 0.41 eV (46% of the mean size) in rev-vdW-DF2, 0.50 (55%) in r²SCAN+rVV10, 0.35 (39%) in optB88-vdW and 0.16 (18%) in RPBE. On average rev-vdW-DF2 put the 7 from the gas 0.56 eV (77%) too low, the 5 splittings on the surface 0.29 eV (31%) too low and the 3 recombinations 0.28 eV (22%) too high. In rev-vdW-DF2, 29 differences between them of over 0.2 eV (0.87 on average) were 58% off, and 86% had the right sign. So rev-vdW-DF2 missed our pass mark (0.2 eV and 25%, with differences under 50% off and 85% right in sign). RPBE met it. Trends between faces are barely tested. No measured case had a halogen, a precursor or a large ligand, or was on Mo or a silicide. In all 26 whole reactions that were checked against tabulated enthalpies (of metal halides, carbonyls and RuO₄), all four methods put the way from the gaseous precursor to the film too far uphill, by a mean 1.6 to 1.9 eV a molecule (47% to 57% of the mean size). Their spread doesn't show this error, and how it's shared among the steps is unknown."], "members": [{"member": "Mo₃Si(110)", "note": "Further bonds part past its top. SiCl3F* is taken as it lands from the gas, with no full bond from its Si to the slab. A form with one may be much lower, and may be the one in which it lands on another face. MoF4* is 0.25 eV higher in rev-vdW-DF2 in the lowest pose found with no bond past the usual limit.", "rev-vdW-DF2": 0.9, "r²SCAN+rVV10": 1.01, "optB88-vdW": 0.82, "RPBE": 0.9}, {"member": "Mo₅Si₃(110)", "note": "Further bonds part past its top. SiCl3F* is taken as it lands from the gas, with no full bond from its Si to the slab. A form with one may be much lower, and may be the one in which it lands on another face. ", "rev-vdW-DF2": 1.53, "r²SCAN+rVV10": 1.63, "optB88-vdW": 1.56, "RPBE": 1.77}, {"member": "hexagonal MoSi₂(10-11)", "note": "Further bonds part past its top. SiCl3F* is taken as it lands from the gas, with no full bond from its Si to the slab. A form with one may be much lower, and may be the one in which it lands on another face. MoF5* moves an atom of the slab by 1.09 Å, so it doesn't simply lie on the face as that was cut. MoF4* moves an atom of the slab by 0.98 Å, so it doesn't simply lie on the face as that was cut.", "rev-vdW-DF2": 1.37, "r²SCAN+rVV10": 1.62, "optB88-vdW": 1.46, "RPBE": 1.32}, {"member": "tetragonal MoSi₂(110)", "rev-vdW-DF2": 0.83, "r²SCAN+rVV10": 0.65, "optB88-vdW": 0.74, "RPBE": 0.67}, {"member": "tetragonal MoSi₂(112)", "note": "Further bonds part past its top. SiCl3F* is taken as it lands from the gas, with no full bond from its Si to the slab. A form with one may be much lower, and may be the one in which it lands on another face. ", "rev-vdW-DF2": 0.83, "r²SCAN+rVV10": 1.35, "optB88-vdW": 0.98, "RPBE": 1.3}], "agreement": {"margin": 0.05, "all methods but RPBE": {"on_each_member's_sign": {"agree": 5, "disagree": 0}, "on_each_pair's_order": {"agree": 7, "disagree": 1, "too_close_to_tell": 2}}, "all methods": {"on_each_member's_sign": {"agree": 5, "disagree": 0}, "on_each_pair's_order": {"agree": 6, "disagree": 1, "too_close_to_tell": 3}}, "r²SCAN+rVV10 against rev-vdW-DF2": {"on_each_member's_sign": {"agree": 5, "disagree": 0}, "on_each_pair's_order": {"agree": 7, "disagree": 1, "too_close_to_tell": 2}, "mean_difference": 0.16, "mean_absolute_difference_as_percent_of_the_mean_size": 21.2, "mean_absolute_difference_in_changes_between_members_as_percent_of_their_mean_size": 79.9}, "optB88-vdW against rev-vdW-DF2": {"on_each_member's_sign": {"agree": 5, "disagree": 0}, "on_each_pair's_order": {"agree": 8, "disagree": 1, "too_close_to_tell": 1}, "mean_difference": 0.02, "mean_absolute_difference_as_percent_of_the_mean_size": 8.1, "mean_absolute_difference_in_changes_between_members_as_percent_of_their_mean_size": 33.5}, "RPBE against rev-vdW-DF2": {"on_each_member's_sign": {"agree": 5, "disagree": 0}, "on_each_pair's_order": {"agree": 7, "disagree": 1, "too_close_to_tell": 2}, "mean_difference": 0.1, "mean_absolute_difference_as_percent_of_the_mean_size": 16.8, "mean_absolute_difference_in_changes_between_members_as_percent_of_their_mean_size": 79.9}}}]}